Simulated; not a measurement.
{"material": "CuZn(110) on Si-ended W₅Si₃(110) (W₅Si₃ structure)", "family": "metal films on silicides and a germanide", "design": {"metal": "CuZn(110)", "substrate": "W5Si3(110):Si"}, "interface": "CuZn(110) on Si-ended W₅Si₃(110) (W₅Si₃ structure)", "metal_structure": "caesium chloride", "model": "A clean film on a clean face, at 0 K. It is strained to a common cell with at least six of its atoms to a layer, and never to a smaller one or a multiple of that, even where the two lattices match, so it usually meets the face at many different sites. The work of adhesion is the work to part them, or twice the metal's surface energy if that is less. The contact angle follows from it by the Young–Dupré equation.", "method": "r²SCAN+rVV10 with PAW at 450 eV, in the DFT code. The learned potential PET-MAD searched for the face's reconstruction and the film's placing, and DFT relaxed the lowest that it found, with the ceramic's lower half held and the film's outer layers rigid. There is no dipole correction. Each material's crystal and surface energy, and an insulator's band edges, were calculated once beforehand, and aren't among this design's timed runs.", "check_against_measurements": {"summary": "No measurement of wetting was found for these crystals, so the values are unchecked. On insulating oxides and halides, the same method's changes were 0.73 J/m² off, against 0.84 for predicting none.", "properties": {}}, "known_limit": "The work to part is the strained film's, while the metal's surface energy is the unstrained one. The contact angle, the cap on the work of adhesion and any interface energy therefore mix the two, and may be biased where the strain changes the film's area by over 5%, as it does in this cell. The size of that bias wasn't calculated.", "warnings": ["This face's ending names its highest atoms, or an ionic crystal's highest cation, which needn't make up its whole outer plane.", "The film is perfectly ordered, and none of its elements is let gather at a face. Its contact angle is only formal."], "work_of_adhesion_J_per_m2": 2.58, "work_to_part_J_per_m2": 2.58, "work_to_part_before_sides_relax_J_per_m2": 2.92, "work_to_part_by_PET_MAD_J_per_m2": 1.92, "given_back_as_sides_relax_J_per_m2": {"film": 0.31, "ceramic": 0.03}, "contact_angle_degrees": 53, "metal_surface_energy_J_per_m2": 1.61, "ceramic_surface_energy_mean_of_both_faces_J_per_m2": 2.75, "first_layer_above_highest_ceramic_atom_angstrom": 1.66, "first_layer_to_nearest_ceramic_atom": {"Cu–W": {"least_angstrom": 2.76, "mean_angstrom": 3.11, "film_atoms": 6, "film_atoms_near_the_least": 4, "near_means_within_angstrom": 0.35}, "Cu–Si": {"least_angstrom": 2.34, "mean_angstrom": 2.38, "film_atoms": 6, "film_atoms_near_the_least": 6, "near_means_within_angstrom": 0.35}, "Zn–W": {"least_angstrom": 2.96, "mean_angstrom": 3.26, "film_atoms": 6, "film_atoms_near_the_least": 4, "near_means_within_angstrom": 0.35}, "Zn–Si": {"least_angstrom": 2.47, "mean_angstrom": 2.58, "film_atoms": 6, "film_atoms_near_the_least": 6, "near_means_within_angstrom": 0.35}}, "in_the_top_angstrom_of_a_cell_of_the_bare_face": "3 Si", "area_angstrom2": 66.9, "film_principal_strains": [-0.0205, -0.0464], "angle_as_laid_between_film_shortest_in_plane_bond_and_face_shortest_repeat_degrees": 0.0, "k_mesh": [5, 2, 1], "crystals": ["W₅Si₃ is indexed in I4/mcm, with a = 9.601 Å, c = 4.930 Å, as DFT relaxed it. It started from the Materials Project's entry mp-31219, which PET-MAD relaxed first.", "CuZn is indexed in Pm-3m, with a = 2.906 Å, as DFT relaxed it. It started from the Crystallography Open Database's entry 9008814, which PET-MAD relaxed first."], "structure_relaxed_by_PET_MAD": {"cell_angstrom": [[1.683, 4.634, 0.0], [-12.762, 4.634, 0.0], [0.0, 0.0, 31.772]], "elements": ["W", "W", "W", "W", "Si", "Si", "W", "W", "W", "W", "Si", "Si", "Si", "Si", "W", "W", "W", "W", "W", "W", "W", "W", "Si", "Si", "W", "W", "W", "W", "Si", "Si", "Si", "Si", "W", "W", "W", "W", "Si", "Si", "W", "W", "W", "W", "Si", "Si", "Si", "Si", "W", "W", "W", "W", "W", "W", "W", "W", "Si", "Si", "W", "W", "W", "W", "Si", "Si", "Si", "Si", "Zn", "Zn", "Zn", "Zn", "Zn", "Zn", "Cu", "Cu", "Cu", "Cu", "Cu", "Cu", "Zn", "Zn", "Zn", "Zn", "Zn", "Zn", "Cu", "Cu", "Cu", "Cu", "Cu", "Cu", "Zn", "Zn", "Zn", "Zn", "Zn", "Zn", "Cu", "Cu", "Cu", "Cu", "Cu", "Cu", "Zn", "Zn", "Zn", "Zn", "Zn", "Zn", "Cu", "Cu", "Cu", "Cu", "Cu", "Cu"], "positions_angstrom": [[-3.563, 3.916, 5.769], [-9.102, 8.55, 5.769], [-1.138, 3.035, 5.77], [-6.678, 7.67, 5.77], [-1.508, 5.792, 5.5], [-8.73, 5.792, 5.5], [0.759, 4.969, 6.568], [-6.464, 4.969, 6.568], [-3.773, 6.614, 6.569], [-10.995, 6.614, 6.569], [-4.51, 4.259, 7.984], [-10.05, 8.893, 7.984], [-0.186, 2.692, 7.984], [-7.409, 2.692, 7.984], [-2.771, 2.309, 7.965], [-8.311, 6.944, 7.965], [-1.925, 4.643, 7.967], [-9.147, 4.643, 7.967], [-3.745, 6.605, 9.3], [-10.968, 6.605, 9.3], [-0.952, 0.346, 9.299], [-6.492, 4.98, 9.299], [-3.19, 1.16, 10.248], [-8.729, 5.794, 10.248], [-1.062, 3.008, 10.334], [-8.284, 3.008, 10.334], [-3.636, 3.943, 10.335], [-9.176, 8.577, 10.335], [1.262, 3.476, 11.352], [-5.96, 3.476, 11.352], [0.421, 1.159, 11.352], [-5.119, 5.793, 11.352], [-2.792, 6.257, 12.368], [-10.011, 6.26, 12.368], [-1.906, 0.691, 12.369], [-7.444, 5.328, 12.37], [-2.353, 3.472, 12.474], [-9.572, 3.473, 12.474], [-0.098, 2.66, 13.383], [-5.636, 7.294, 13.39], [-4.601, 4.295, 13.394], [-11.822, 4.294, 13.386], [-3.655, 6.57, 14.769], [-10.878, 6.573, 14.766], [0.641, 5.012, 14.768], [-6.583, 5.016, 14.771], [-1.932, 4.628, 14.771], [-9.153, 4.636, 14.764], [-2.768, 2.316, 14.767], [-8.305, 6.958, 14.776], [-4.559, 4.265, 16.111], [-10.092, 8.907, 16.109], [-0.145, 2.68, 16.109], [-5.676, 7.324, 16.112], [-2.352, 3.47, 17.195], [-7.881, 8.117, 17.195], [-1.935, 0.7, 17.142], [-7.463, 5.338, 17.149], [-2.774, 6.248, 17.147], [-9.984, 6.252, 17.142], [0.42, 1.159, 18.104], [-5.12, 5.795, 18.114], [-11.502, 8.11, 18.139], [-5.959, 3.476, 18.178], [-2.785, 2.28, 19.575], [-0.351, 2.945, 20.15], [-3.608, 6.197, 20.038], [-9.141, 4.681, 19.574], [-6.634, 5.4, 20.04], [-9.892, 8.651, 20.149], [-1.912, 4.609, 19.31], [-1.022, 0.533, 19.864], [-4.577, 3.915, 20.121], [-8.328, 6.985, 19.312], [-7.345, 3.048, 20.12], [-10.903, 6.426, 19.866], [-3.161, 4.376, 22.034], [-0.637, 4.989, 21.997], [-5.965, 3.48, 22.162], [-9.602, 6.625, 21.996], [-7.078, 7.235, 22.036], [-12.345, 5.799, 22.041], [-1.493, 2.647, 22.218], [-11.507, 8.116, 22.06], [-4.027, 2.073, 22.082], [-7.894, 4.903, 22.087], [-5.126, 5.796, 22.07], [-10.424, 4.332, 22.21], [-2.776, 2.335, 24.217], [-0.088, 3.107, 24.217], [-3.781, 6.197, 24.217], [-9.157, 4.652, 24.217], [-6.469, 5.424, 24.217], [-10.162, 8.514, 24.217], [-1.935, 4.652, 24.217], [-0.93, 0.79, 24.217], [-4.622, 3.88, 24.217], [-8.316, 6.969, 24.217], [-7.31, 3.107, 24.217], [-11.004, 6.197, 24.217], [-3.279, 4.266, 26.272], [-0.591, 5.038, 26.272], [-5.967, 3.494, 26.272], [-9.66, 6.583, 26.272], [-6.972, 7.355, 26.272], [-12.348, 5.811, 26.272], [-1.432, 2.721, 26.272], [-11.506, 8.128, 26.272], [-4.12, 1.949, 26.272], [-7.813, 5.038, 26.272], [-5.125, 5.811, 26.272], [-10.501, 4.266, 26.272]]}, "structure_relaxed_by_DFT": {"cell_angstrom": [[1.683, 4.634, 0.0], [-12.762, 4.634, 0.0], [0.0, 0.0, 31.772]], "elements": ["W", "W", "W", "W", "Si", "Si", "W", "W", "W", "W", "Si", "Si", "Si", "Si", "W", "W", "W", "W", "W", "W", "W", "W", "Si", "Si", "W", "W", "W", "W", "Si", "Si", "Si", "Si", "W", "W", "W", "W", "Si", "Si", "W", "W", "W", "W", "Si", "Si", "Si", "Si", "W", "W", "W", "W", "W", "W", "W", "W", "Si", "Si", "W", "W", "W", "W", "Si", "Si", "Si", "Si", "Zn", "Zn", "Zn", "Zn", "Zn", "Zn", "Cu", "Cu", "Cu", "Cu", "Cu", "Cu", "Zn", "Zn", "Zn", "Zn", "Zn", "Zn", "Cu", "Cu", "Cu", "Cu", "Cu", "Cu", "Zn", "Zn", "Zn", "Zn", "Zn", "Zn", "Cu", "Cu", "Cu", "Cu", "Cu", "Cu", "Zn", "Zn", "Zn", "Zn", "Zn", "Zn", "Cu", "Cu", "Cu", "Cu", "Cu", "Cu"], "positions_angstrom": [[-3.563, 3.916, 5.769], [-9.102, 8.55, 5.769], [-1.138, 3.035, 5.77], [-6.678, 7.67, 5.77], [-1.508, 5.792, 5.5], [-8.73, 5.792, 5.5], [0.759, 4.969, 6.568], [-6.464, 4.969, 6.568], [-3.773, 6.614, 6.569], [-10.995, 6.614, 6.569], [-4.51, 4.259, 7.984], [-10.05, 8.893, 7.984], [-0.186, 2.692, 7.984], [-7.409, 2.692, 7.984], [-2.771, 2.309, 7.965], [-8.311, 6.944, 7.965], [-1.925, 4.643, 7.967], [-9.147, 4.643, 7.967], [-3.745, 6.605, 9.3], [-10.968, 6.605, 9.3], [-0.952, 0.346, 9.299], [-6.492, 4.98, 9.299], [-3.19, 1.16, 10.248], [-8.729, 5.794, 10.248], [-1.062, 3.008, 10.334], [-8.284, 3.008, 10.334], [-3.636, 3.943, 10.335], [-9.176, 8.577, 10.335], [1.262, 3.476, 11.352], [-5.96, 3.476, 11.352], [0.421, 1.159, 11.352], [-5.119, 5.793, 11.352], [-2.793, 6.259, 12.366], [-10.014, 6.259, 12.364], [-1.908, 0.692, 12.364], [-7.445, 5.326, 12.366], [-2.349, 3.476, 12.475], [-9.572, 3.474, 12.475], [-0.1, 2.66, 13.376], [-5.639, 7.294, 13.377], [-4.6, 4.293, 13.377], [-11.822, 4.292, 13.376], [-3.654, 6.571, 14.752], [-10.875, 6.567, 14.75], [0.635, 5.019, 14.75], [-6.586, 5.014, 14.753], [-1.936, 4.631, 14.766], [-9.154, 4.632, 14.762], [-2.768, 2.32, 14.762], [-8.304, 6.954, 14.766], [-4.562, 4.268, 16.085], [-10.1, 8.9, 16.079], [-0.139, 2.686, 16.078], [-5.677, 7.317, 16.085], [-2.355, 3.463, 17.176], [-7.884, 8.125, 17.175], [-1.932, 0.696, 17.128], [-7.461, 5.342, 17.132], [-2.778, 6.246, 17.129], [-9.99, 6.258, 17.127], [0.42, 1.16, 18.062], [-5.118, 5.792, 18.096], [-11.5, 8.111, 18.113], [-5.961, 3.476, 18.127], [-2.783, 2.298, 19.54], [-0.314, 2.983, 20.118], [-3.574, 6.195, 19.983], [-9.142, 4.662, 19.54], [-6.666, 5.41, 19.983], [-9.928, 8.613, 20.12], [-1.898, 4.609, 19.223], [-1.021, 0.583, 19.82], [-4.605, 3.942, 20.044], [-8.347, 6.985, 19.221], [-7.316, 3.029, 20.046], [-10.903, 6.378, 19.821], [-3.168, 4.364, 21.963], [-0.649, 4.971, 21.933], [-5.962, 3.486, 22.104], [-9.592, 6.636, 21.935], [-7.073, 7.243, 21.961], [-12.345, 5.8, 21.976], [-1.504, 2.624, 22.147], [-11.504, 8.118, 22.049], [-4.03, 2.064, 22.041], [-7.894, 4.908, 22.04], [-5.121, 5.803, 21.997], [-10.42, 4.35, 22.145], [-2.773, 2.334, 24.159], [-0.085, 3.106, 24.159], [-3.778, 6.196, 24.159], [-9.154, 4.651, 24.159], [-6.466, 5.423, 24.159], [-10.159, 8.513, 24.159], [-1.932, 4.651, 24.159], [-0.927, 0.789, 24.159], [-4.62, 3.878, 24.159], [-8.313, 6.968, 24.159], [-7.308, 3.106, 24.159], [-11.001, 6.195, 24.159], [-3.276, 4.264, 26.214], [-0.588, 5.037, 26.214], [-5.964, 3.492, 26.214], [-9.657, 6.582, 26.214], [-6.969, 7.354, 26.214], [-12.345, 5.809, 26.214], [-1.429, 2.72, 26.214], [-11.503, 8.126, 26.214], [-4.117, 1.947, 26.214], [-7.81, 5.037, 26.214], [-5.122, 5.809, 26.214], [-10.498, 4.264, 26.214]]}, "run_times": ["search of a film's placings with PET-MAD (112 atoms): 113 s on 16 vCPUs (AMD EPYC).", "r²SCAN+rVV10 relaxation of a slab, 5 runs (48 to 112 atoms): 58 to 485 s each on 16 vCPUs (AMD EPYC, Intel Xeon)."]}